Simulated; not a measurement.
{"formula": "Cu2Fe2Ge4O13", "space_group": "P2_1/m", "property": "infrared spectrum", "method": {"name": "r²SCAN+U (U = 2.5 eV on Fe), from the harmonic vibrations at Γ and the Born charges, with those charges from Berry phases, and with the electronic permittivity in HSE06", "program": "dft", "known_error": "In our tests of r²SCAN on 200 measured infrared and Raman lines of 41 crystals, half of the frequencies were within 1.6% and nine in ten within 7%, soft ones worst, but no intensity was compared with a measurement; none of those tests was on a magnet."}, "notes": ["In our tests HSE06's electronic permittivity was 5% below the measured one in MnO, and 7 to 25% below PBEsol+U's in four oxides.", "By symmetry, the optical modes are 36Ag + 27Bg, seen in Raman spectra alone; and 26Au + 34Bu, seen in infrared spectra alone.", "Only a few kinds of bond are examined in naming a mode's motion, so it may also stretch others.", "The lines are at their harmonic, transverse frequencies. Stability away from Γ wasn't calculated. Intensities are areas, averaged over directions and for a mole of the formula as it's written. A relative one has the largest as 100, and is null where symmetry forbids the line. Brackets give the direction of the field that is absorbed. Only the main shares of the kinetic energy are given.", "The remaining notes are on the crystal's structure and ground state.", "r²SCAN binds monovalent Cu in oxides too weakly against divalent Cu and the metal, by about 0.1 eV for each Cu atom in our test against measurement. So it makes Cu₂O unstable against CuO and Cu, though the real one is stable.", "r²SCAN+U can choose the wrong magnetic order, or give one to a crystal that really has none."], "caution": "Some of these results are doubtful; see the notes after them.", "structure": {"cell": {"a": 4.882, "b": 8.542, "c": 12.124, "beta": 96.1}, "sites": [["Cu", "4f", 0.0434, 0.0032, 0.1259], ["Fe", "4f", 0.0474, 0.5617, 0.3759], ["Ge", "2e", 0.3939, 0.25, 0.4882], ["Ge", "2e", 0.5078, 0.25, 0.7608], ["Ge", "2e", 0.598, 0.25, 0.0053], ["Ge", "2e", 0.6655, 0.25, 0.2524], ["O", "2e", 0.2072, 0.25, 0.6684], ["O", "2e", 0.3569, 0.25, 0.8878], ["O", "2e", 0.4305, 0.25, 0.347], ["O", "2e", 0.4376, 0.25, 0.1278], ["O", "2e", 0.7193, 0.25, 0.5651], ["O", "4f", 0.1317, 0.5797, 0.743], ["O", "4f", 0.2005, 0.5815, 0.997], ["O", "4f", 0.2081, 0.0748, 0.4966], ["O", "4f", 0.2839, 0.5836, 0.2471]], "relaxed_in": "r²SCAN+U (U = 2.5 eV on Fe)", "starting_structure": "a measured one from the Crystallography Open Database"}, "values": {"infrared_active_lines": 60, "strongest_line_cm-1": 705, "its_intensity_km_per_mol": 2338, "total_intensity_km_per_mol": 14141, "highest_polar_longitudinal_frequency_cm-1": 1027, "lines": [{"frequency_cm-1": 44, "symmetry": "Au (∥ b)", "relative_intensity": 0, "raman_active": false, "kinetic_energy": "Cu 60%, O 31%"}, {"frequency_cm-1": 80, "symmetry": "Ag", "relative_intensity": null, "raman_active": true, "kinetic_energy": "Ge 34%, O 28%, Cu 25%"}, {"frequency_cm-1": 81, "symmetry": "Bg", "relative_intensity": null, "raman_active": true, "kinetic_energy": "Cu 46%, O 25%, Ge 22%"}, {"frequency_cm-1": 85, "symmetry": "Au (∥ b)", "relative_intensity": 0, "raman_active": false, "kinetic_energy": "Ge 39%, O 32%, Cu 16%"}, {"frequency_cm-1": 91, "symmetry": "Bu (⊥ b)", "relative_intensity": 0, "raman_active": false, "kinetic_energy": "Cu 34%, O 26%, Ge 23%"}, {"frequency_cm-1": 94, "symmetry": "Bg", "relative_intensity": null, "raman_active": true, "kinetic_energy": "O 65%, Ge 34%", "motion": "bends Ge₄O₁₃ groups"}, {"frequency_cm-1": 102, "symmetry": "Ag", "relative_intensity": null, "raman_active": true, "kinetic_energy": "Ge 79%, O 19%", "motion": "shifts Ge₄O₁₃ groups"}, {"frequency_cm-1": 103, "symmetry": "Bg", "relative_intensity": null, "raman_active": true, "kinetic_energy": "Cu 38%, O 37%, Ge 22%"}, {"frequency_cm-1": 108, "symmetry": "Au (∥ b)", "relative_intensity": 0, "raman_active": false, "kinetic_energy": "O 41%, Cu 39%, Fe 16%"}, {"frequency_cm-1": 118, "symmetry": "Ag", "relative_intensity": null, "raman_active": true, "kinetic_energy": "Cu 77%"}, {"frequency_cm-1": 119, "symmetry": "Bu (⊥ b)", "relative_intensity": 0, "raman_active": false, "kinetic_energy": "Cu 51%, Ge 25%, O 17%"}, {"frequency_cm-1": 128, "symmetry": "Bg", "relative_intensity": null, "raman_active": true, "kinetic_energy": "O 38%, Ge 28%, Fe 25%"}, {"frequency_cm-1": 130, "symmetry": "Bu (⊥ b)", "relative_intensity": 2, "raman_active": false, "kinetic_energy": "Ge 49%, O 32%", "motion": "bends Ge₄O₁₃ groups"}, {"frequency_cm-1": 139, "symmetry": "Au (∥ b)", "relative_intensity": 0, "raman_active": false, "kinetic_energy": "Ge 48%, O 40%", "motion": "bends Ge₄O₁₃ groups"}, {"frequency_cm-1": 144, "symmetry": "Au (∥ b)", "relative_intensity": 3, "raman_active": false, "kinetic_energy": "O 78%, Fe 17%", "motion": "bends Ge₄O₁₃ groups"}, {"frequency_cm-1": 147, "symmetry": "Ag", "relative_intensity": null, "raman_active": true, "kinetic_energy": "Ge 38%, O 36%, Fe 19%", "motion": "bends Ge₄O₁₃ groups"}, {"frequency_cm-1": 150, "symmetry": "Bu (⊥ b)", "relative_intensity": 2, "raman_active": false, "kinetic_energy": "Ge 47%, O 42%", "motion": "bends Ge₄O₁₃ groups"}, {"frequency_cm-1": 152, "symmetry": "Ag", "relative_intensity": null, "raman_active": true, "kinetic_energy": "Ge 46%, O 34%"}, {"frequency_cm-1": 153, "symmetry": "Bg", "relative_intensity": null, "raman_active": true, "kinetic_energy": "Ge 50%, O 48%"}, {"frequency_cm-1": 155, "symmetry": "Au (∥ b)", "relative_intensity": 0, "raman_active": false, "kinetic_energy": "Fe 43%, Ge 34%, O 19%"}, {"frequency_cm-1": 158, "symmetry": "Bu (⊥ b)", "relative_intensity": 0, "raman_active": false, "kinetic_energy": "Ge 45%, Cu 31%, O 22%"}, {"frequency_cm-1": 160, "symmetry": "Bg", "relative_intensity": null, "raman_active": true, "kinetic_energy": "O 38%, Fe 38%, Ge 17%"}, {"frequency_cm-1": 163, "symmetry": "Au (∥ b)", "relative_intensity": 0, "raman_active": false, "kinetic_energy": "O 51%, Fe 28%"}, {"frequency_cm-1": 168, "symmetry": "Ag", "relative_intensity": null, "raman_active": true, "kinetic_energy": "Ge 60%, O 28%", "motion": "bends Ge₄O₁₃ groups"}, {"frequency_cm-1": 171, "symmetry": "Bg", "relative_intensity": null, "raman_active": true, "kinetic_energy": "O 43%, Fe 35%, Cu 16%"}, {"frequency_cm-1": 186, "symmetry": "Bu (⊥ b)", "relative_intensity": 0, "raman_active": false, "kinetic_energy": "Ge 50%, O 36%", "motion": "bends Ge₄O₁₃ groups"}, {"frequency_cm-1": 187, "symmetry": "Bg", "relative_intensity": null, "raman_active": true, "kinetic_energy": "O 46%, Fe 35%"}, {"frequency_cm-1": 188, "symmetry": "Ag", "relative_intensity": null, "raman_active": true, "kinetic_energy": "Cu 32%, Ge 31%, O 24%"}, {"frequency_cm-1": 190, "symmetry": "Au (∥ b)", "relative_intensity": 0, "raman_active": false, "kinetic_energy": "O 67%, Fe 22%", "motion": "bends Ge₄O₁₃ groups"}, {"frequency_cm-1": 193, "symmetry": "Bg", "relative_intensity": null, "raman_active": true, "kinetic_energy": "Cu 59%, O 34%"}, {"frequency_cm-1": 199, "symmetry": "Bu (⊥ b)", "relative_intensity": 0, "raman_active": false, "kinetic_energy": "Ge 46%, O 35%", "motion": "bends Ge₄O₁₃ groups"}, {"frequency_cm-1": 199, "symmetry": "Ag", "relative_intensity": null, "raman_active": true, "kinetic_energy": "O 42%, Ge 34%, Fe 16%"}, {"frequency_cm-1": 201, "symmetry": "Ag", "relative_intensity": null, "raman_active": true, "kinetic_energy": "Ge 65%, O 21%", "motion": "bends Ge₄O₁₃ groups"}, {"frequency_cm-1": 209, "symmetry": "Au (∥ b)", "relative_intensity": 2, "raman_active": false, "kinetic_energy": "O 50%, Cu 31%"}, {"frequency_cm-1": 221, "symmetry": "Bg", "relative_intensity": null, "raman_active": true, "kinetic_energy": "O 61%, Fe 29%", "motion": "bends Ge₄O₁₃ groups"}, {"frequency_cm-1": 228, "symmetry": "Au (∥ b)", "relative_intensity": 5, "raman_active": false, "kinetic_energy": "O 83%", "motion": "bends Ge₄O₁₃ groups"}, {"frequency_cm-1": 230, "symmetry": "Bu (⊥ b)", "relative_intensity": 15, "raman_active": false, "kinetic_energy": "O 47%, Ge 34%", "motion": "bends Ge₄O₁₃ groups"}, {"frequency_cm-1": 232, "symmetry": "Bg", "relative_intensity": null, "raman_active": true, "kinetic_energy": "O 59%, Fe 27%", "motion": "bends Ge₄O₁₃ groups"}, {"frequency_cm-1": 236, "symmetry": "Ag", "relative_intensity": null, "raman_active": true, "kinetic_energy": "O 54%, Ge 28%", "motion": "bends Ge₄O₁₃ groups"}, {"frequency_cm-1": 242, "symmetry": "Bg", "relative_intensity": null, "raman_active": true, "kinetic_energy": "O 56%, Cu 26%"}, {"frequency_cm-1": 243, "symmetry": "Au (∥ b)", "relative_intensity": 7, "raman_active": false, "kinetic_energy": "O 59%, Cu 28%"}, {"frequency_cm-1": 245, "symmetry": "Bg", "relative_intensity": null, "raman_active": true, "kinetic_energy": "O 54%, Fe 26%, Cu 17%"}, {"frequency_cm-1": 249, "symmetry": "Bu (⊥ b)", "relative_intensity": 2, "raman_active": false, "kinetic_energy": "O 32%, Ge 29%, Fe 24%"}, {"frequency_cm-1": 250, "symmetry": "Au (∥ b)", "relative_intensity": 7, "raman_active": false, "kinetic_energy": "O 68%, Fe 21%", "motion": "bends Ge₄O₁₃ groups"}, {"frequency_cm-1": 253, "symmetry": "Ag", "relative_intensity": null, "raman_active": true, "kinetic_energy": "Fe 34%, Ge 24%, O 22%"}, {"frequency_cm-1": 258, "symmetry": "Ag", "relative_intensity": null, "raman_active": true, "kinetic_energy": "Ge 31%, O 29%, Cu 22%", "motion": "bends Ge₄O₁₃ groups"}, {"frequency_cm-1": 262, "symmetry": "Bu (⊥ b)", "relative_intensity": 3, "raman_active": false, "kinetic_energy": "O 57%, Ge 19%", "motion": "bends Ge₄O₁₃ groups"}, {"frequency_cm-1": 268, "symmetry": "Au (∥ b)", "relative_intensity": 2, "raman_active": false, "kinetic_energy": "O 41%, Ge 33%, Fe 25%", "motion": "bends Ge₄O₁₃ groups"}, {"frequency_cm-1": 271, "symmetry": "Bu (⊥ b)", "relative_intensity": 3, "raman_active": false, "kinetic_energy": "O 58%, Ge 32%", "motion": "bends Ge₄O₁₃ groups"}, {"frequency_cm-1": 280, "symmetry": "Ag", "relative_intensity": null, "raman_active": true, "kinetic_energy": "O 64%, Ge 22%", "motion": "bends Ge₄O₁₃ groups"}, {"frequency_cm-1": 287, "symmetry": "Bu (⊥ b)", "relative_intensity": 12, "raman_active": false, "kinetic_energy": "O 48%, Fe 32%, Cu 16%"}, {"frequency_cm-1": 292, "symmetry": "Ag", "relative_intensity": null, "raman_active": true, "kinetic_energy": "O 84%", "motion": "bends Ge₄O₁₃ groups"}, {"frequency_cm-1": 298, "symmetry": "Bu (⊥ b)", "relative_intensity": 10, "raman_active": false, "kinetic_energy": "O 66%, Fe 19%", "motion": "bends Ge₄O₁₃ groups"}, {"frequency_cm-1": 300, "symmetry": "Ag", "relative_intensity": null, "raman_active": true, "kinetic_energy": "O 80%", "motion": "bends Ge₄O₁₃ groups"}, {"frequency_cm-1": 301, "symmetry": "Bu (⊥ b)", "relative_intensity": 1, "raman_active": false, "kinetic_energy": "Ge 57%, Cu 20%, O 19%", "motion": "bends Ge₄O₁₃ groups"}, {"frequency_cm-1": 313, "symmetry": "Au (∥ b)", "relative_intensity": 0, "raman_active": false, "kinetic_energy": "Fe 37%, O 33%, Ge 30%"}, {"frequency_cm-1": 314, "symmetry": "Ag", "relative_intensity": null, "raman_active": true, "kinetic_energy": "O 83%", "motion": "bends Ge₄O₁₃ groups"}, {"frequency_cm-1": 316, "symmetry": "Bg", "relative_intensity": null, "raman_active": true, "kinetic_energy": "O 43%, Ge 31%, Cu 17%", "motion": "bends Ge₄O₁₃ groups"}, {"frequency_cm-1": 321, "symmetry": "Ag", "relative_intensity": null, "raman_active": true, "kinetic_energy": "Ge 39%, O 35%", "motion": "bends Ge₄O₁₃ groups"}, {"frequency_cm-1": 323, "symmetry": "Bu (⊥ b)", "relative_intensity": 9, "raman_active": false, "kinetic_energy": "O 52%, Fe 24%, Ge 19%", "motion": "bends Ge₄O₁₃ groups"}, {"frequency_cm-1": 331, "symmetry": "Ag", "relative_intensity": null, "raman_active": true, "kinetic_energy": "O 64%, Fe 28%", "motion": "bends Ge₄O₁₃ groups"}, {"frequency_cm-1": 332, "symmetry": "Bu (⊥ b)", "relative_intensity": 5, "raman_active": false, "kinetic_energy": "O 48%, Fe 40%", "motion": "bends Ge₄O₁₃ groups"}, {"frequency_cm-1": 335, "symmetry": "Bg", "relative_intensity": null, "raman_active": true, "kinetic_energy": "O 65%, Ge 23%", "motion": "bends Ge₄O₁₃ groups"}, {"frequency_cm-1": 341, "symmetry": "Ag", "relative_intensity": null, "raman_active": true, "kinetic_energy": "Fe 32%, O 30%, Ge 30%"}, {"frequency_cm-1": 344, "symmetry": "Bu (⊥ b)", "relative_intensity": 5, "raman_active": false, "kinetic_energy": "O 66%, Ge 17%", "motion": "bends Ge₄O₁₃ groups"}, {"frequency_cm-1": 346, "symmetry": "Bu (⊥ b)", "relative_intensity": 14, "raman_active": false, "kinetic_energy": "O 76%", "motion": "bends Ge₄O₁₃ groups"}, {"frequency_cm-1": 348, "symmetry": "Au (∥ b)", "relative_intensity": 13, "raman_active": false, "kinetic_energy": "O 43%, Ge 37%", "motion": "bends Ge₄O₁₃ groups"}, {"frequency_cm-1": 349, "symmetry": "Bg", "relative_intensity": null, "raman_active": true, "kinetic_energy": "O 84%, Ge 15%", "motion": "bends Ge₄O₁₃ groups"}, {"frequency_cm-1": 356, "symmetry": "Au (∥ b)", "relative_intensity": 1, "raman_active": false, "kinetic_energy": "O 56%, Ge 21%"}, {"frequency_cm-1": 356, "symmetry": "Ag", "relative_intensity": null, "raman_active": true, "kinetic_energy": "O 37%, Fe 35%, Cu 25%"}, {"frequency_cm-1": 365, "symmetry": "Bg", "relative_intensity": null, "raman_active": true, "kinetic_energy": "O 59%, Ge 24%", "motion": "bends Ge₄O₁₃ groups"}, {"frequency_cm-1": 383, "symmetry": "Au (∥ b)", "relative_intensity": 17, "raman_active": false, "kinetic_energy": "O 92%", "motion": "bends Ge₄O₁₃ groups"}, {"frequency_cm-1": 383, "symmetry": "Bg", "relative_intensity": null, "raman_active": true, "kinetic_energy": "O 76%", "motion": "bends Ge₄O₁₃ groups"}, {"frequency_cm-1": 401, "symmetry": "Au (∥ b)", "relative_intensity": 15, "raman_active": false, "kinetic_energy": "O 87%", "motion": "bends Ge₄O₁₃ groups"}, {"frequency_cm-1": 416, "symmetry": "Bg", "relative_intensity": null, "raman_active": true, "kinetic_energy": "O 64%", "motion": "bends Ge₄O₁₃ groups"}, {"frequency_cm-1": 417, "symmetry": "Ag", "relative_intensity": null, "raman_active": true, "kinetic_energy": "O 92%", "motion": "bends Ge₄O₁₃ groups"}, {"frequency_cm-1": 424, "symmetry": "Au (∥ b)", "relative_intensity": 8, "raman_active": false, "kinetic_energy": "O 89%", "motion": "bends Ge₄O₁₃ groups"}, {"frequency_cm-1": 434, "symmetry": "Bu (⊥ b)", "relative_intensity": 24, "raman_active": false, "kinetic_energy": "O 90%", "motion": "bends Ge₄O₁₃ groups"}, {"frequency_cm-1": 447, "symmetry": "Ag", "relative_intensity": null, "raman_active": true, "kinetic_energy": "O 71%, Ge 27%"}, {"frequency_cm-1": 456, "symmetry": "Bu (⊥ b)", "relative_intensity": 13, "raman_active": false, "kinetic_energy": "O 55%, Ge 40%", "motion": "stretches Ge–O"}, {"frequency_cm-1": 458, "symmetry": "Bg", "relative_intensity": null, "raman_active": true, "kinetic_energy": "O 84%", "motion": "bends Ge₄O₁₃ groups"}, {"frequency_cm-1": 473, "symmetry": "Bg", "relative_intensity": null, "raman_active": true, "kinetic_energy": "O 93%", "motion": "bends Ge₄O₁₃ groups"}, {"frequency_cm-1": 476, "symmetry": "Au (∥ b)", "relative_intensity": 0, "raman_active": false, "kinetic_energy": "O 89%", "motion": "bends Ge₄O₁₃ groups"}, {"frequency_cm-1": 490, "symmetry": "Bu (⊥ b)", "relative_intensity": 86, "raman_active": false, "kinetic_energy": "O 82%", "motion": "bends Ge₄O₁₃ groups"}, {"frequency_cm-1": 497, "symmetry": "Ag", "relative_intensity": null, "raman_active": true, "kinetic_energy": "O 79%, Ge 19%", "motion": "bends Ge₄O₁₃ groups"}, {"frequency_cm-1": 497, "symmetry": "Bg", "relative_intensity": null, "raman_active": true, "kinetic_energy": "O 93%", "motion": "bends Ge₄O₁₃ groups"}, {"frequency_cm-1": 512, "symmetry": "Ag", "relative_intensity": null, "raman_active": true, "kinetic_energy": "O 78%, Ge 18%", "motion": "bends Ge₄O₁₃ groups"}, {"frequency_cm-1": 529, "symmetry": "Au (∥ b)", "relative_intensity": 0, "raman_active": false, "kinetic_energy": "O 90%", "motion": "bends Ge₄O₁₃ groups"}, {"frequency_cm-1": 550, "symmetry": "Bg", "relative_intensity": null, "raman_active": true, "kinetic_energy": "O 86%", "motion": "bends Ge₄O₁₃ groups"}, {"frequency_cm-1": 550, "symmetry": "Bu (⊥ b)", "relative_intensity": 6, "raman_active": false, "kinetic_energy": "O 88%", "motion": "bends Ge₄O₁₃ groups"}, {"frequency_cm-1": 558, "symmetry": "Ag", "relative_intensity": null, "raman_active": true, "kinetic_energy": "O 84%", "motion": "bends Ge₄O₁₃ groups"}, {"frequency_cm-1": 558, "symmetry": "Au (∥ b)", "relative_intensity": 11, "raman_active": false, "kinetic_energy": "O 89%", "motion": "bends Ge₄O₁₃ groups"}, {"frequency_cm-1": 574, "symmetry": "Bu (⊥ b)", "relative_intensity": 2, "raman_active": false, "kinetic_energy": "O 76%, Ge 15%", "motion": "bends Ge₄O₁₃ groups"}, {"frequency_cm-1": 581, "symmetry": "Ag", "relative_intensity": null, "raman_active": true, "kinetic_energy": "O 74%, Ge 25%", "motion": "stretches Ge–O"}, {"frequency_cm-1": 583, "symmetry": "Bu (⊥ b)", "relative_intensity": 9, "raman_active": false, "kinetic_energy": "O 76%, Ge 20%", "motion": "stretches Ge–O"}, {"frequency_cm-1": 596, "symmetry": "Ag", "relative_intensity": null, "raman_active": true, "kinetic_energy": "O 78%, Ge 22%", "motion": "stretches Ge–O symmetrically"}, {"frequency_cm-1": 600, "symmetry": "Bu (⊥ b)", "relative_intensity": 9, "raman_active": false, "kinetic_energy": "O 78%, Ge 20%", "motion": "stretches Ge–O symmetrically"}, {"frequency_cm-1": 700, "symmetry": "Au (∥ b)", "relative_intensity": 27, "raman_active": false, "kinetic_energy": "O 85%", "motion": "stretches Ge–O antisymmetrically"}, {"frequency_cm-1": 703, "symmetry": "Bg", "relative_intensity": null, "raman_active": true, "kinetic_energy": "O 85%", "motion": "stretches Ge–O antisymmetrically"}, {"frequency_cm-1": 705, "symmetry": "Bu (⊥ b)", "relative_intensity": 100, "raman_active": false, "kinetic_energy": "O 83%, Ge 16%", "motion": "stretches Ge–O antisymmetrically"}, {"frequency_cm-1": 722, "symmetry": "Ag", "relative_intensity": null, "raman_active": true, "kinetic_energy": "O 84%", "motion": "stretches Ge–O antisymmetrically"}, {"frequency_cm-1": 723, "symmetry": "Au (∥ b)", "relative_intensity": 36, "raman_active": false, "kinetic_energy": "O 87%", "motion": "stretches Ge–O antisymmetrically"}, {"frequency_cm-1": 729, "symmetry": "Bu (⊥ b)", "relative_intensity": 3, "raman_active": false, "kinetic_energy": "O 92%", "motion": "stretches Ge–O"}, {"frequency_cm-1": 737, "symmetry": "Ag", "relative_intensity": null, "raman_active": true, "kinetic_energy": "O 91%", "motion": "stretches Ge–O"}, {"frequency_cm-1": 747, "symmetry": "Au (∥ b)", "relative_intensity": 38, "raman_active": false, "kinetic_energy": "O 85%", "motion": "stretches Ge–O antisymmetrically"}, {"frequency_cm-1": 754, "symmetry": "Bu (⊥ b)", "relative_intensity": 11, "raman_active": false, "kinetic_energy": "O 94%", "motion": "stretches Ge–O"}, {"frequency_cm-1": 783, "symmetry": "Ag", "relative_intensity": null, "raman_active": true, "kinetic_energy": "O 90%", "motion": "stretches Ge–O antisymmetrically"}, {"frequency_cm-1": 785, "symmetry": "Bg", "relative_intensity": null, "raman_active": true, "kinetic_energy": "O 89%", "motion": "stretches Ge–O antisymmetrically"}, {"frequency_cm-1": 787, "symmetry": "Bu (⊥ b)", "relative_intensity": 6, "raman_active": false, "kinetic_energy": "O 90%", "motion": "stretches Ge–O"}, {"frequency_cm-1": 791, "symmetry": "Ag", "relative_intensity": null, "raman_active": true, "kinetic_energy": "O 92%", "motion": "stretches Ge–O"}, {"frequency_cm-1": 793, "symmetry": "Bu (⊥ b)", "relative_intensity": 7, "raman_active": false, "kinetic_energy": "O 90%", "motion": "stretches Ge–O"}, {"frequency_cm-1": 794, "symmetry": "Au (∥ b)", "relative_intensity": 1, "raman_active": false, "kinetic_energy": "O 88%", "motion": "stretches Ge–O antisymmetrically"}, {"frequency_cm-1": 799, "symmetry": "Bu (⊥ b)", "relative_intensity": 12, "raman_active": false, "kinetic_energy": "O 92%", "motion": "stretches Ge–O symmetrically"}, {"frequency_cm-1": 807, "symmetry": "Ag", "relative_intensity": null, "raman_active": true, "kinetic_energy": "O 93%", "motion": "stretches Ge–O"}, {"frequency_cm-1": 825, "symmetry": "Bg", "relative_intensity": null, "raman_active": true, "kinetic_energy": "O 88%", "motion": "stretches Ge–O antisymmetrically"}, {"frequency_cm-1": 829, "symmetry": "Ag", "relative_intensity": null, "raman_active": true, "kinetic_energy": "O 92%", "motion": "stretches Ge–O"}, {"frequency_cm-1": 834, "symmetry": "Ag", "relative_intensity": null, "raman_active": true, "kinetic_energy": "O 93%", "motion": "stretches Ge–O"}, {"frequency_cm-1": 835, "symmetry": "Bu (⊥ b)", "relative_intensity": 14, "raman_active": false, "kinetic_energy": "O 90%", "motion": "stretches Ge–O"}, {"frequency_cm-1": 840, "symmetry": "Bu (⊥ b)", "relative_intensity": 0, "raman_active": false, "kinetic_energy": "O 96%", "motion": "stretches Ge–O"}, {"frequency_cm-1": 854, "symmetry": "Bg", "relative_intensity": null, "raman_active": true, "kinetic_energy": "O 87%", "motion": "stretches Ge–O antisymmetrically"}, {"frequency_cm-1": 857, "symmetry": "Ag", "relative_intensity": null, "raman_active": true, "kinetic_energy": "O 96%", "motion": "stretches Ge–O"}, {"frequency_cm-1": 1008, "symmetry": "Bu (⊥ b)", "relative_intensity": 22, "raman_active": false, "kinetic_energy": "O 93%", "motion": "stretches Ge–O"}, {"frequency_cm-1": 1010, "symmetry": "Ag", "relative_intensity": null, "raman_active": true, "kinetic_energy": "O 93%", "motion": "stretches Ge–O antisymmetrically"}]}, "ground_state": {"method": "r²SCAN+U", "program": "dft", "energy_above_hull_meV_per_atom": 35, "magnetic_order": "antiferromagnetic"}, "notes_on_the_results": {"notes": ["The second strongest line, at 490 cm⁻¹, is 86% as strong as the strongest, so a small error could make them change places.", "The Born charges, as means over directions and each element's atoms, are 1.85 for Cu, 3.64 for Fe, 3.61 for Ge and −1.95 for O. A line's dipole needn't follow from the mean Born charges, since their principal values run from 1.19 to 2.55 for Cu and from −3.49 to −0.99 for O.", "The remaining notes are on the crystal's structure and ground state.", "The crystal has moments on Cu, which has no U, and in our tests on such compounds the gap in r²SCAN+U was typically a third of HSE06's."]}, "run_times": {"this_property": ["r²SCAN+U finite-difference Γ-point phonons with their ground state (84 atoms, 18 k-points, spin-polarised): 2.1 h on 16 vCPUs (Intel Xeon).", "r²SCAN+U single point with Berry-phase polarisation, 73 runs (84 atoms, 36 k-points, spin-polarised): 2.3 to 9.2 min each on 16 vCPUs (Intel Xeon), summing to 6.3 h.", "HSE06 single point (84 atoms, 4 k-points, spin-polarised): 2.3 min on 16 vCPUs (Intel Xeon).", "HSE06 DFPT permittivity and Born charges with their ground state (84 atoms, 4 k-points, further k-points of its own for the field's response, spin-polarised): 27 min on 32 vCPUs (Intel Xeon).", "Together these used 149 vCPU-hours."]}}